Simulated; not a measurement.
{"formula": "La3Al2Sn2", "space_group": "Immm", "property": "Bader charges", "method": {"name": "r²SCAN, with Bader's analysis of the density", "program": "our DFT code", "known_error": "In our tests on over 100 crystals, our DFT code's and VASP's mean charges of an element differed by 0.01 e in the median, and by about 0.3 e at most, in perchlorates, where our DFT code's match a calculation with all the electrons."}, "notes": ["Sites are numbered by element in the order of the structure's list, and are given only where an element's atoms differ by 0.05 e or more.", "A Bader charge is not an oxidation state: in a salt it's usually smaller, and in an alloy it also counts how the atoms share the space.", "Our own script averages the atoms' charges, and gives any maximum of the density on a bond between two like atoms of a non-metal or metalloid to those atoms.", "Electrons between the atoms, as in an electride, count as an atom's unless the density has a maximum there.", "The values leave out spin–orbit coupling.", "The remaining notes are on the crystal's structure and ground state.", "r²SCAN can give a metal moments that are too large, or that the real one lacks, and can choose the wrong order."], "values": {"mean_charges_e": {"La": 1.29, "Al": 0.03, "Sn": -1.96}, "charges_of_unlike_sites_e": {"La1": 1.37, "La2": 1.24}, "mean_basin_volumes_Å3": {"La": 27.0, "Al": 21.4, "Sn": 40.5}}, "structure": {"cell": {"a": 4.418, "b": 4.637, "c": 19.978}, "sites": [["La", "2a", 0, 0, 0], ["La", "4j", 0.5, 0, 0.1863], ["Al", "4i", 0, 0, 0.437], ["Sn", "4j", 0.5, 0, 0.3588]], "relaxed_in": "r²SCAN", "starting_structure": "a calculated one from the Alexandria database"}, "ground_state": {"method": "r²SCAN", "program": "our DFT code", "energy_above_hull_meV_per_atom": 0, "magnetic_order": "antiferromagnetic"}, "run_times": {"this_property": ["Our DFT code, r²SCAN single point with Bader charges (14 atoms, 240 k-points, spin-polarised): 68 s on 16 vCPUs (AMD EPYC)."]}}